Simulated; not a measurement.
{"series": "A molecule breaks one of a surface atom's bonds (the etchant: HCl; the proton's relay: none; the surface: Si(100)-(2×1), with one Cl on each dimer atom; the site: 1; the bond: to *Si (a back bond); the atom's end groups: Cl₂; the atom's bonds to the solid: 2; the earlier steps: 1 × Cl₂)", "what_changes": "the reacting element", "about": "These values are gathered from the members' own records, and the series may have further members that aren't given here. A pair of members is compared in the methods that have both. The methods disagree on it if two put it in opposite orders, each by more than any stated margin, and it's otherwise too close to tell if one is within that margin. Signs are counted likewise. A percentage is null where the mean size is within the margin. Agreement between methods doesn't show that they're right.", "quantities": [{"quantity": "the barrier from the lowest earlier minimum on the surface to the saddle, in eV", "methods_and_checks": ["Plane-wave PAW DFT on slabs in the DFT code, with no zero-point terms. A learned potential proposed the structures, r²SCAN+rVV10 converged them, and any other method is a single point on those. Where 17 saddles from the same search were set against experiments, mostly for small molecules on silicon and metals, r²SCAN+rVV10's energy from the gas was off by 0.38 eV on average (70% of their mean size), and too low in 16. Against seven measured activation energies of eliminations from silanes, halodisilanes and germanes in the gas, r²SCAN+rVV10 with zero-point terms was off by 0.18 eV on average (8%), and missed our mark on the changes between like reactions (0.28 eV off, or about 100% of their mean size). On those molecules ωB97M-V (7%) and CCSD(T) (5%) met our marks. The highest step of one atom's removal didn't predict the measured activation energies of eight whole etches of Si and SiO₂, and missed our mark. Three of those, all by halogens or their atoms, had a stage for which no path to a stable product was found, and the other five were off by 0.8 eV on average (about 80%). RPBE has no dispersion term, so can put a state that dispersion binds, as it does a large adsorbed molecule, far too high. The methods' agreement is therefore also counted without it. A value “on a cluster” is a hybrid's on the slab, corrected to the named method on a cluster that is cut from it, and so isn't independent of that hybrid's."], "members": [{"member": "Ge", "note": "Its own record lists a doubt. Its layer is crowded, and the value includes that strain or its relief. DFT also followed a path whose top lies 0.45 eV lower. It was passed over for a side reaction or for its product, so there may be an easier way.", "r²SCAN+rVV10": 1.64, "CCSD(T) on a cluster": 2.02, "HSE06-D3(BJ)": 1.72, "rev-vdW-DF2": 1.57, "RPBE": 2.15, "ωB97M-V on a cluster": 1.99}, {"member": "Si", "note": "Its own record lists a doubt. Its layer is crowded, and the value includes that strain or its relief.", "r²SCAN+rVV10": 1.56, "CCSD(T) on a cluster": 1.93, "HSE06-D3(BJ)": 1.63, "rev-vdW-DF2": 1.49, "RPBE": 1.99, "ωB97M-V on a cluster": 1.85}], "agreement": {"margin": 0.03, "all methods but CCSD(T) on a cluster and RPBE and ωB97M-V on a cluster": {"on_each_member's_sign": {"agree": 2, "disagree": 0}, "on_each_pair's_order": {"agree": 1, "disagree": 0}}, "all methods": {"on_each_member's_sign": {"agree": 2, "disagree": 0}, "on_each_pair's_order": {"agree": 1, "disagree": 0}}, "HSE06-D3(BJ) against r²SCAN+rVV10": {"on_each_member's_sign": {"agree": 2, "disagree": 0}, "on_each_pair's_order": {"agree": 1, "disagree": 0}, "mean_difference": 0.075, "mean_absolute_difference_as_percent_of_the_mean_size": 4.7, "mean_absolute_difference_in_changes_between_members_as_percent_of_their_mean_size": 12.5}, "rev-vdW-DF2 against r²SCAN+rVV10": {"on_each_member's_sign": {"agree": 2, "disagree": 0}, "on_each_pair's_order": {"agree": 1, "disagree": 0}, "mean_difference": -0.07, "mean_absolute_difference_as_percent_of_the_mean_size": 4.4, "mean_absolute_difference_in_changes_between_members_as_percent_of_their_mean_size": 0.0}, "CCSD(T) on a cluster against r²SCAN+rVV10": {"on_each_member's_sign": {"agree": 2, "disagree": 0}, "on_each_pair's_order": {"agree": 1, "disagree": 0}, "mean_difference": 0.375, "mean_absolute_difference_as_percent_of_the_mean_size": 23.4, "mean_absolute_difference_in_changes_between_members_as_percent_of_their_mean_size": 12.5}, "RPBE against r²SCAN+rVV10": {"on_each_member's_sign": {"agree": 2, "disagree": 0}, "on_each_pair's_order": {"agree": 1, "disagree": 0}, "mean_difference": 0.47, "mean_absolute_difference_as_percent_of_the_mean_size": 29.4, "mean_absolute_difference_in_changes_between_members_as_percent_of_their_mean_size": 100.0}, "ωB97M-V on a cluster against r²SCAN+rVV10": {"on_each_member's_sign": {"agree": 2, "disagree": 0}, "on_each_pair's_order": {"agree": 1, "disagree": 0}, "mean_difference": 0.32, "mean_absolute_difference_as_percent_of_the_mean_size": 20.0, "mean_absolute_difference_in_changes_between_members_as_percent_of_their_mean_size": 75.0}}}, {"quantity": "the largest rise on the whole way from the reactants to the products, any desorption included, in eV", "methods_and_checks": ["Plane-wave PAW DFT on slabs in the DFT code, with no zero-point terms. A learned potential proposed the structures, r²SCAN+rVV10 converged them, and any other method is a single point on those. Where 17 saddles from the same search were set against experiments, mostly for small molecules on silicon and metals, r²SCAN+rVV10's energy from the gas was off by 0.38 eV on average (70% of their mean size), and too low in 16. Against seven measured activation energies of eliminations from silanes, halodisilanes and germanes in the gas, r²SCAN+rVV10 with zero-point terms was off by 0.18 eV on average (8%), and missed our mark on the changes between like reactions (0.28 eV off, or about 100% of their mean size). On those molecules ωB97M-V (7%) and CCSD(T) (5%) met our marks. The highest step of one atom's removal didn't predict the measured activation energies of eight whole etches of Si and SiO₂, and missed our mark. Three of those, all by halogens or their atoms, had a stage for which no path to a stable product was found, and the other five were off by 0.8 eV on average (about 80%). RPBE has no dispersion term, so can put a state that dispersion binds, as it does a large adsorbed molecule, far too high. The methods' agreement is therefore also counted without it. A value “on a cluster” is a hybrid's on the slab, corrected to the named method on a cluster that is cut from it, and so isn't independent of that hybrid's."], "members": [{"member": "Ge", "note": "Its own record lists a doubt. Its layer is crowded, and the value includes that strain or its relief.", "r²SCAN+rVV10": 1.64, "CCSD(T) on a cluster": 2.02, "HSE06-D3(BJ)": 1.72, "rev-vdW-DF2": 1.57, "RPBE": 2.15, "ωB97M-V on a cluster": 1.99}, {"member": "Si", "note": "Its own record lists a doubt. Its layer is crowded, and the value includes that strain or its relief.", "r²SCAN+rVV10": 1.56, "CCSD(T) on a cluster": 1.93, "HSE06-D3(BJ)": 1.63, "rev-vdW-DF2": 1.49, "RPBE": 2.07, "ωB97M-V on a cluster": 1.85}], "agreement": {"margin": 0.03, "all methods but CCSD(T) on a cluster and RPBE and ωB97M-V on a cluster": {"on_each_member's_sign": {"agree": 2, "disagree": 0}, "on_each_pair's_order": {"agree": 1, "disagree": 0}}, "all methods": {"on_each_member's_sign": {"agree": 2, "disagree": 0}, "on_each_pair's_order": {"agree": 1, "disagree": 0}}, "HSE06-D3(BJ) against r²SCAN+rVV10": {"on_each_member's_sign": {"agree": 2, "disagree": 0}, "on_each_pair's_order": {"agree": 1, "disagree": 0}, "mean_difference": 0.075, "mean_absolute_difference_as_percent_of_the_mean_size": 4.7, "mean_absolute_difference_in_changes_between_members_as_percent_of_their_mean_size": 12.5}, "rev-vdW-DF2 against r²SCAN+rVV10": {"on_each_member's_sign": {"agree": 2, "disagree": 0}, "on_each_pair's_order": {"agree": 1, "disagree": 0}, "mean_difference": -0.07, "mean_absolute_difference_as_percent_of_the_mean_size": 4.4, "mean_absolute_difference_in_changes_between_members_as_percent_of_their_mean_size": 0.0}, "CCSD(T) on a cluster against r²SCAN+rVV10": {"on_each_member's_sign": {"agree": 2, "disagree": 0}, "on_each_pair's_order": {"agree": 1, "disagree": 0}, "mean_difference": 0.375, "mean_absolute_difference_as_percent_of_the_mean_size": 23.4, "mean_absolute_difference_in_changes_between_members_as_percent_of_their_mean_size": 12.5}, "RPBE against r²SCAN+rVV10": {"on_each_member's_sign": {"agree": 2, "disagree": 0}, "on_each_pair's_order": {"agree": 1, "disagree": 0}, "mean_difference": 0.51, "mean_absolute_difference_as_percent_of_the_mean_size": 31.9, "mean_absolute_difference_in_changes_between_members_as_percent_of_their_mean_size": 0.0}, "ωB97M-V on a cluster against r²SCAN+rVV10": {"on_each_member's_sign": {"agree": 2, "disagree": 0}, "on_each_pair's_order": {"agree": 1, "disagree": 0}, "mean_difference": 0.32, "mean_absolute_difference_as_percent_of_the_mean_size": 20.0, "mean_absolute_difference_in_changes_between_members_as_percent_of_their_mean_size": 75.0}}}, {"quantity": "the saddle's energy from the gas, in eV", "methods_and_checks": ["Plane-wave PAW DFT on slabs in the DFT code, with no zero-point terms. A learned potential proposed the structures, r²SCAN+rVV10 converged them, and any other method is a single point on those. Where 17 saddles from the same search were set against experiments, mostly for small molecules on silicon and metals, r²SCAN+rVV10's energy from the gas was off by 0.38 eV on average (70% of their mean size), and too low in 16. Against seven measured activation energies of eliminations from silanes, halodisilanes and germanes in the gas, r²SCAN+rVV10 with zero-point terms was off by 0.18 eV on average (8%), and missed our mark on the changes between like reactions (0.28 eV off, or about 100% of their mean size). On those molecules ωB97M-V (7%) and CCSD(T) (5%) met our marks. The highest step of one atom's removal didn't predict the measured activation energies of eight whole etches of Si and SiO₂, and missed our mark. Three of those, all by halogens or their atoms, had a stage for which no path to a stable product was found, and the other five were off by 0.8 eV on average (about 80%). RPBE has no dispersion term, so can put a state that dispersion binds, as it does a large adsorbed molecule, far too high. The methods' agreement is therefore also counted without it. A value “on a cluster” is a hybrid's on the slab, corrected to the named method on a cluster that is cut from it, and so isn't independent of that hybrid's."], "members": [{"member": "Ge", "note": "Its own record lists a doubt. Its layer is crowded, and the value includes that strain or its relief. ", "r²SCAN+rVV10": 1.38, "CCSD(T) on a cluster": 1.79, "HSE06-D3(BJ)": 1.44, "rev-vdW-DF2": 1.29, "RPBE": 2.02, "ωB97M-V on a cluster": 1.74}, {"member": "Si", "note": "Its own record lists a doubt. Its layer is crowded, and the value includes that strain or its relief.", "r²SCAN+rVV10": 1.38, "CCSD(T) on a cluster": 1.76, "HSE06-D3(BJ)": 1.45, "rev-vdW-DF2": 1.33, "RPBE": 2.07, "ωB97M-V on a cluster": 1.68}], "agreement": {"margin": 0.03, "all methods but CCSD(T) on a cluster and RPBE and ωB97M-V on a cluster": {"on_each_member's_sign": {"agree": 2, "disagree": 0}, "on_each_pair's_order": {"agree": 0, "disagree": 0, "too_close_to_tell": 1}}, "all methods": {"on_each_member's_sign": {"agree": 2, "disagree": 0}, "on_each_pair's_order": {"agree": 0, "disagree": 1}}, "HSE06-D3(BJ) against r²SCAN+rVV10": {"on_each_member's_sign": {"agree": 2, "disagree": 0}, "on_each_pair's_order": {"agree": 0, "disagree": 0, "too_close_to_tell": 1}, "mean_difference": 0.065, "mean_absolute_difference_as_percent_of_the_mean_size": 4.7, "mean_absolute_difference_in_changes_between_members_as_percent_of_their_mean_size": null}, "rev-vdW-DF2 against r²SCAN+rVV10": {"on_each_member's_sign": {"agree": 2, "disagree": 0}, "on_each_pair's_order": {"agree": 0, "disagree": 0, "too_close_to_tell": 1}, "mean_difference": -0.07, "mean_absolute_difference_as_percent_of_the_mean_size": 5.1, "mean_absolute_difference_in_changes_between_members_as_percent_of_their_mean_size": null}, "CCSD(T) on a cluster against r²SCAN+rVV10": {"on_each_member's_sign": {"agree": 2, "disagree": 0}, "on_each_pair's_order": {"agree": 0, "disagree": 0, "too_close_to_tell": 1}, "mean_difference": 0.395, "mean_absolute_difference_as_percent_of_the_mean_size": 28.6, "mean_absolute_difference_in_changes_between_members_as_percent_of_their_mean_size": null}, "RPBE against r²SCAN+rVV10": {"on_each_member's_sign": {"agree": 2, "disagree": 0}, "on_each_pair's_order": {"agree": 0, "disagree": 0, "too_close_to_tell": 1}, "mean_difference": 0.665, "mean_absolute_difference_as_percent_of_the_mean_size": 48.2, "mean_absolute_difference_in_changes_between_members_as_percent_of_their_mean_size": null}, "ωB97M-V on a cluster against r²SCAN+rVV10": {"on_each_member's_sign": {"agree": 2, "disagree": 0}, "on_each_pair's_order": {"agree": 0, "disagree": 0, "too_close_to_tell": 1}, "mean_difference": 0.33, "mean_absolute_difference_as_percent_of_the_mean_size": 23.9, "mean_absolute_difference_in_changes_between_members_as_percent_of_their_mean_size": null}}}, {"quantity": "the adsorption energy, in eV", "methods_and_checks": ["Plane-wave PAW DFT on slabs in the DFT code, with no zero-point terms. A learned potential proposed the structures, r²SCAN+rVV10 converged them, and any other method is a single point on those. Where 17 saddles from the same search were set against experiments, mostly for small molecules on silicon and metals, r²SCAN+rVV10's energy from the gas was off by 0.38 eV on average (70% of their mean size), and too low in 16. Against seven measured activation energies of eliminations from silanes, halodisilanes and germanes in the gas, r²SCAN+rVV10 with zero-point terms was off by 0.18 eV on average (8%), and missed our mark on the changes between like reactions (0.28 eV off, or about 100% of their mean size). On those molecules ωB97M-V (7%) and CCSD(T) (5%) met our marks. The highest step of one atom's removal didn't predict the measured activation energies of eight whole etches of Si and SiO₂, and missed our mark. Three of those, all by halogens or their atoms, had a stage for which no path to a stable product was found, and the other five were off by 0.8 eV on average (about 80%). RPBE has no dispersion term, so can put a state that dispersion binds, as it does a large adsorbed molecule, far too high. The methods' agreement is therefore also counted without it. A value “on a cluster” is a hybrid's on the slab, corrected to the named method on a cluster that is cut from it, and so isn't independent of that hybrid's."], "members": [{"member": "Ge", "note": "Its own record lists a doubt. Its layer is crowded, and the value includes that strain or its relief. ", "r²SCAN+rVV10": -0.27, "CCSD(T) on a cluster": -0.23, "HSE06-D3(BJ)": -0.27, "rev-vdW-DF2": -0.27, "RPBE": -0.14, "ωB97M-V on a cluster": -0.25}, {"member": "Si", "note": "Its own record lists a doubt. Its layer is crowded, and the value includes that strain or its relief.", "r²SCAN+rVV10": -0.18, "CCSD(T) on a cluster": -0.17, "HSE06-D3(BJ)": -0.19, "rev-vdW-DF2": -0.16, "RPBE": 0.08, "ωB97M-V on a cluster": -0.17}], "agreement": {"margin": 0.03, "all methods but CCSD(T) on a cluster and RPBE and ωB97M-V on a cluster": {"on_each_member's_sign": {"agree": 2, "disagree": 0}, "on_each_pair's_order": {"agree": 1, "disagree": 0}}, "all methods": {"on_each_member's_sign": {"agree": 1, "disagree": 1}, "on_each_pair's_order": {"agree": 1, "disagree": 0}}, "HSE06-D3(BJ) against r²SCAN+rVV10": {"on_each_member's_sign": {"agree": 2, "disagree": 0}, "on_each_pair's_order": {"agree": 1, "disagree": 0}, "mean_difference": -0.005, "mean_absolute_difference_as_percent_of_the_mean_size": 2.2, "mean_absolute_difference_in_changes_between_members_as_percent_of_their_mean_size": 11.1}, "rev-vdW-DF2 against r²SCAN+rVV10": {"on_each_member's_sign": {"agree": 2, "disagree": 0}, "on_each_pair's_order": {"agree": 1, "disagree": 0}, "mean_difference": 0.01, "mean_absolute_difference_as_percent_of_the_mean_size": 4.4, "mean_absolute_difference_in_changes_between_members_as_percent_of_their_mean_size": 22.2}, "CCSD(T) on a cluster against r²SCAN+rVV10": {"on_each_member's_sign": {"agree": 2, "disagree": 0}, "on_each_pair's_order": {"agree": 1, "disagree": 0}, "mean_difference": 0.025, "mean_absolute_difference_as_percent_of_the_mean_size": 11.1, "mean_absolute_difference_in_changes_between_members_as_percent_of_their_mean_size": 33.3}, "RPBE against r²SCAN+rVV10": {"on_each_member's_sign": {"agree": 1, "disagree": 1}, "on_each_pair's_order": {"agree": 1, "disagree": 0}, "mean_difference": 0.195, "mean_absolute_difference_as_percent_of_the_mean_size": 86.7, "mean_absolute_difference_in_changes_between_members_as_percent_of_their_mean_size": 144.4}, "ωB97M-V on a cluster against r²SCAN+rVV10": {"on_each_member's_sign": {"agree": 2, "disagree": 0}, "on_each_pair's_order": {"agree": 1, "disagree": 0}, "mean_difference": 0.015, "mean_absolute_difference_as_percent_of_the_mean_size": 6.7, "mean_absolute_difference_in_changes_between_members_as_percent_of_their_mean_size": 11.1}}}, {"quantity": "the reaction energy, in eV", "methods_and_checks": ["Plane-wave PAW DFT on slabs in the DFT code, with no zero-point terms. A learned potential proposed the structures, r²SCAN+rVV10 converged them, and any other method is a single point on those. Where 17 saddles from the same search were set against experiments, mostly for small molecules on silicon and metals, r²SCAN+rVV10's energy from the gas was off by 0.38 eV on average (70% of their mean size), and too low in 16. Against seven measured activation energies of eliminations from silanes, halodisilanes and germanes in the gas, r²SCAN+rVV10 with zero-point terms was off by 0.18 eV on average (8%), and missed our mark on the changes between like reactions (0.28 eV off, or about 100% of their mean size). On those molecules ωB97M-V (7%) and CCSD(T) (5%) met our marks. The highest step of one atom's removal didn't predict the measured activation energies of eight whole etches of Si and SiO₂, and missed our mark. Three of those, all by halogens or their atoms, had a stage for which no path to a stable product was found, and the other five were off by 0.8 eV on average (about 80%). RPBE has no dispersion term, so can put a state that dispersion binds, as it does a large adsorbed molecule, far too high. The methods' agreement is therefore also counted without it. A value “on a cluster” is a hybrid's on the slab, corrected to the named method on a cluster that is cut from it, and so isn't independent of that hybrid's."], "members": [{"member": "Ge", "note": "Its own record lists a doubt. Its layer is crowded, and the value includes that strain or its relief. This value counts from a form of the surface 0.09 eV below the prepared one in r²SCAN+rVV10. ", "r²SCAN+rVV10": -0.64, "CCSD(T) on a cluster": -0.61, "HSE06-D3(BJ)": -0.56, "rev-vdW-DF2": -0.44, "RPBE": 0.24, "ωB97M-V on a cluster": -0.68}, {"member": "Si", "note": "Its own record lists a doubt. Its layer is crowded, and the value includes that strain or its relief.", "r²SCAN+rVV10": -1.19, "CCSD(T) on a cluster": -1.15, "HSE06-D3(BJ)": -1.1, "rev-vdW-DF2": -1.0, "RPBE": -0.37, "ωB97M-V on a cluster": -1.25}], "agreement": {"margin": 0.03, "all methods but CCSD(T) on a cluster and RPBE and ωB97M-V on a cluster": {"on_each_member's_sign": {"agree": 2, "disagree": 0}, "on_each_pair's_order": {"agree": 1, "disagree": 0}}, "all methods": {"on_each_member's_sign": {"agree": 1, "disagree": 1}, "on_each_pair's_order": {"agree": 1, "disagree": 0}}, "HSE06-D3(BJ) against r²SCAN+rVV10": {"on_each_member's_sign": {"agree": 2, "disagree": 0}, "on_each_pair's_order": {"agree": 1, "disagree": 0}, "mean_difference": 0.085, "mean_absolute_difference_as_percent_of_the_mean_size": 9.3, "mean_absolute_difference_in_changes_between_members_as_percent_of_their_mean_size": 1.8}, "rev-vdW-DF2 against r²SCAN+rVV10": {"on_each_member's_sign": {"agree": 2, "disagree": 0}, "on_each_pair's_order": {"agree": 1, "disagree": 0}, "mean_difference": 0.195, "mean_absolute_difference_as_percent_of_the_mean_size": 21.3, "mean_absolute_difference_in_changes_between_members_as_percent_of_their_mean_size": 1.8}, "CCSD(T) on a cluster against r²SCAN+rVV10": {"on_each_member's_sign": {"agree": 2, "disagree": 0}, "on_each_pair's_order": {"agree": 1, "disagree": 0}, "mean_difference": 0.035, "mean_absolute_difference_as_percent_of_the_mean_size": 3.8, "mean_absolute_difference_in_changes_between_members_as_percent_of_their_mean_size": 1.8}, "RPBE against r²SCAN+rVV10": {"on_each_member's_sign": {"agree": 1, "disagree": 1}, "on_each_pair's_order": {"agree": 1, "disagree": 0}, "mean_difference": 0.85, "mean_absolute_difference_as_percent_of_the_mean_size": 92.9, "mean_absolute_difference_in_changes_between_members_as_percent_of_their_mean_size": 10.9}, "ωB97M-V on a cluster against r²SCAN+rVV10": {"on_each_member's_sign": {"agree": 2, "disagree": 0}, "on_each_pair's_order": {"agree": 1, "disagree": 0}, "mean_difference": -0.05, "mean_absolute_difference_as_percent_of_the_mean_size": 5.5, "mean_absolute_difference_in_changes_between_members_as_percent_of_their_mean_size": 3.6}}}]}